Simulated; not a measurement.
{"formula": "Rb2UI2Br4", "space_group": "C2/m", "property": "relaxed structure and formation energy", "method": {"name": "r²SCAN+U (U = 1 eV on uranium)", "program": "dft", "known_error": "On oxides and halides of Ce and uranium in our tests, it missed measured formation enthalpies by 0.04 eV per atom on average."}, "notes": ["A learned potential took the relaxation's first steps, and DFT finished it. No distortion of lower symmetry was looked for, except any that an order of spins or orbitals brings, so the crystal may be unstable against one.", "The values with spin–orbit coupling rest on a further run, with no atom moved and the spins started along c. All the others leave it out.", "The hull is built from a list of measured and predicted phases of these elements, in the same method. Most of those were relaxed by a learned potential and then loosely by DFT, which in a few left the potential's cell as it was.", "The energies of the metals with a U, and of O₂, F₂ and Cl₂, each have a shift that is fitted to measured formation enthalpies.", "Our list of phases has no other structure of this formula, so none was compared.", "The moments on uranium are the spins alone, without the orbital moment, which opposes the spin and is usually as large or larger. The real moments on uranium, and their order, may be quite different, or they may vanish.", "Uranium has no stable isotope, so this crystal is radioactive.", "The formation energy isn't corrected for spin–orbit coupling.", "In our tests on UO₂, CeO₂ and CeF₃, the gap in r²SCAN+U was about 1 to 3 eV too narrow (against the measured gaps in Chen and Kaltsoyannis, J. Phys. Chem. C 126, 11426, 2022; Lukens et al., Chemical Science, 2023; and Itoh et al., Journal of Luminescence, 2009).", "r²SCAN+U can choose the wrong magnetic order, or give one to a crystal that really has none."], "caution": "Some of these results are doubtful; see the notes after them.", "values": {"formation_energy_eV_per_atom": -1.709, "energy_above_hull_meV_per_atom": 6, "band_gap_eV": 1.61, "gap_is_direct": false, "least_direct_gap_eV": 1.66, "density_g_per_cm3": 4.38, "volume_Å3_per_atom": 41.4, "magnetic_order": "ferromagnetic", "kind_of_order_is_decided_in_this_method": false, "net_moment_μB_per_formula_unit": 2.0, "band_gap_with_spin_orbit_eV": 1.55, "dimensions_of_bonding": 3, "is_polar": false, "nearest_neighbours_Å": {"U–Br": 2.77, "U–I": 3.05, "Rb–Br": 3.61}, "neighbours": {"Rb": "4 Br (2 at 3.61 and 2 at 3.63 Å) and 4 I (1 at 3.72, 2 at 4.02 and 1 at 4.30 Å)", "U": "4 Br at 2.77 Å and 2 I at 3.05 Å [UBr₄I₂ octahedron]", "I": "1 U at 3.05 Å and 4 Rb (1 at 3.72, 2 at 4.02 and 1 at 4.30 Å)", "Br": "1 U at 2.77 Å and 2 Rb at 3.61 and 3.63 Å"}, "lowest_mixture_of_other_formulas": [{"formula": "Rb2UBr6", "space_group": "P2_1/c", "share_of_atoms": 0.667, "formation_energy_eV_per_atom": -1.859, "structure_is_from": "Alexandria"}, {"formula": "Rb2UI6", "space_group": "P2_1/c", "share_of_atoms": 0.333, "formation_energy_eV_per_atom": -1.43, "structure_is_from": "Alexandria"}], "energy_above_that_mixture_meV_per_atom": 6}, "structure": {"cell": {"a": 14.244, "b": 7.847, "c": 8.024, "beta": 123.81}, "sites": [["Rb", "4i", 0.2487, 0, 0.786], ["U", "2a", 0, 0, 0], ["I", "4i", 0.2527, 0, 0.3258], ["Br", "8j", 0.0374, 0.2482, 0.797]], "relaxed_in": "r²SCAN+U (U = 1 eV on uranium)", "before_relaxation": {"source": "a calculated one from the Alexandria database", "space_group": "C2/m", "cell": {"a": 14.227, "b": 7.984, "c": 8.363, "beta": 122.85}, "sites": [["Rb", "4i", 0.252, 0, 0.7822], ["U", "2a", 0, 0, 0], ["I", "4i", 0.2447, 0, 0.3275], ["Br", "8j", 0.0479, 0.2448, 0.8179]]}}, "notes_on_the_results": {"notes": ["Another state ties with parallel spins, which are shown by convention.", "The formation energy is relative to bcc Rb, uranium's fitted energy, solid I₂ and solid Br₂.", "The magnetic order is undecided, since the lowest states are too close to rank with confidence. The spins lie 7.8 Å or more apart and hardly couple, so they would be paramagnetic at all but the lowest temperatures.", "An order of the f orbitals strains the crystal by up to 0.8% and shifts atoms by up to 0.07 Å, which is averaged out in the structure that is given.", "Occupations of the f shells' natural orbitals, out of 1 for each spin, with U = 1 eV on uranium: U, majority 1.00 × 2, 0.17, 0.16, 0.07, 0.05, 0.03 and minority 0.09 × 2, 0.08, 0.04, 0.03, 0.02, 0.00. These 5f orbitals are found without spin–orbit coupling, which would mix them, so the real states are combinations of them.", "The electrons with a U may settle in several states, and this is the lowest that a search found in this cell. The orbitals with a U have less symmetry than the starting structure, and the atoms were free to follow.", "The band gap is indirect, from the zone-boundary point k = (0.5, 0.5, 0) to the zone-boundary point k = (1, 0, −0.5). Both edges of the gap belong to the majority spin. The least direct gap within one spin lies at the zone-boundary point k = (1, 0, −0.5). Here k is in the reciprocal axes of the conventional cell."]}, "run_times": {"relaxation_and_ground_state": ["The learned potential PET-OMat, first guess at the structure, which DFT may not use (9 atoms): 10 s on 4 vCPUs (AMD EPYC).", "r²SCAN+U single point, 15 runs (9 atoms): from 32 s (3×3×3 k-mesh, light settings) to 3.1 min (3×3×3 k-mesh, spin-polarised) on 4 vCPUs (Intel Xeon), summing to 20 min.", "r²SCAN+U single point, 7 runs (18 atoms, 18 k-points, spin-polarised, light settings): 25 to 41 s each on 16 vCPUs (Intel Xeon), summing to 3.6 min.", "r²SCAN+U search for the lowest filling of the orbitals, 3 runs (9 atoms, spin-polarised, light settings): from 66 s to 3.7 min (both of those: 8 k-points) on 4 vCPUs (Intel Xeon), summing to 7.5 min.", "r²SCAN+U relaxation, 6 runs (spin-polarised): from 2.7 min (9 atoms, 3×3×3 k-mesh, 5 steps) to 7.5 min (9 atoms, 120 k-points, 2 steps) on 16 vCPUs (Intel Xeon), summing to 32 min.", "r²SCAN+U single point with band energies, 4 runs (9 atoms, spin-polarised): from 20 s (3×3×3 k-mesh, bands at 19 k-points) to 98 s (120 k-points, bands at 128 k-points) on 16 vCPUs (Intel Xeon), summing to 4.3 min.", "r²SCAN+U+SOC single point with band energies (9 atoms, 3×3×3 k-mesh, bands at 19 k-points): 4.0 min on 16 vCPUs (Intel Xeon).", "Together these used 14 vCPU-hours."]}}